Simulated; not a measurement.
{"formula": "IrWSe4", "space_group": "Cm", "property": "band gap", "method": {"name": "HSE06, without phonons or spin–orbit coupling", "program": "dft", "known_error": "In our one test on a magnet of a 4d or 5d metal HSE06's gap was about 2 eV wider than the measured one, and in 44 magnetic insulators of 3d metals it missed by 0.7 eV on average."}, "notes": ["Whether the gap is direct is judged in the zone of the magnetic cell, which is twice as large as the crystal's primitive cell and folds its bands.", "Spin–orbit coupling, which is left out, may change this gap.", "An atomic sphere holds only a third to three quarters of a 4d or 5d ion's spin.", "The remaining notes are on the crystal's structure and ground state.", "The magnetic orders were compared without spin–orbit coupling, which is strong on W, and can change which is lowest.", "r²SCAN+rVV10 can choose the wrong magnetic order, or give one to a crystal that really has none."], "caution": "Some of these results are doubtful; see the notes after them.", "values": {"band_gap_eV": 1.23, "gap_type": "indirect", "least_direct_gap_eV": 1.29, "band_gap_with_spin_orbit_eV": null, "sizes_of_the_largest_moments_within_atomic_spheres_μB": {"W": 0.52}}, "structure": {"cell": {"a": 12.803, "b": 3.531, "c": 5.861, "beta": 101.93}, "sites": [["Ir", "2a", 0, 0, 0], ["W", "2a", 0.4957, 0, 0.5969], ["Se", "2a", 0.1033, 0, 0.4168], ["Se", "2a", 0.3962, 0, 0.1508], ["Se", "2a", 0.635, 0, 0.9426], ["Se", "2a", 0.8585, 0, 0.6381]], "relaxed_in": "r²SCAN+rVV10", "starting_structure": "a calculated one from the Alexandria database"}, "ground_state": {"method": "r²SCAN+rVV10", "program": "dft", "energy_above_hull_meV_per_atom": 101, "band_gap_eV": 0.57, "band_gap_with_spin_orbit_eV": 0.44, "magnetic_order": "antiferromagnetic"}, "notes_on_the_results": {"notes": ["HSE06 can hold up moments and open a false gap in a compound of a 4d or 5d metal that is really a metal, as many ruthenates and molybdates are.", "HSE06 with spin–orbit coupling isn't set up here for magnets. The change that the coupling makes in r²SCAN+rVV10 would leave a gap of 1.10 eV, but what it does to this partly filled shell there needn't hold in HSE06."]}, "run_times": {"this_property": ["HSE06 single point with band energies (12 atoms, 36 k-points, bands at 11 k-points, spin-polarised): 66 s on 16 vCPUs (AMD EPYC)."]}}